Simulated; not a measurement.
{"step": "SiHCl3* → SiHCl2* + Cl*", "covered_by": "CO*, 4 in the cell, or 3.0 a nm²", "face": "Mo₃Si(110)", "about": "Part of a network of reactions for the thermal atomic layer deposition of Mo3Si on itself. The slab was cut from the crystal at rev-vdW-DF2's lattice (a = 4.891 Å), and is 6.7 Å thick, with its lowest 44% of atoms held and Si outermost. In rev-vdW-DF2 it had the lowest surface energy of 15 endings of 5 low-index faces that aren't polar, each in its smallest cell, at chemical potentials midway between those of the film's equilibria with its two neighbouring solids. In rev-vdW-DF2's tests of this slab with Cl, CO and an adatom, a finer k-mesh than the energies' moved an energy of adsorption by up to 0.008 eV (0.5%), a wider cell (where the site was the same) by 0.005 eV (0.3%), and more held layers by 0.05 eV (3.1%), where the percentages are of those energies' mean size.", "method": "Plane-wave PAW DFT in our DFT code. rev-vdW-DF2 made the structures and vibrations, from starts that learned potentials proposed, and r²SCAN+rVV10, optB88-vdW and RPBE are single points on those structures. optB88-vdW is close kin to rev-vdW-DF2, so their agreement shows little. RPBE has no dispersion, so it binds large fragments too weakly, to the slab and to each other. A star marks what is adsorbed. Energies are electronic, with no zero-point energy unless they say so. PET-MAD ran with D3 dispersion. The slab is Mo48Si24, with its lowest 32 atoms held, in a cell of 1.35 nm² by 25 Å, with a dipole correction. Its k-mesh is 2×2 shifted for structures and 3×3 shifted for energies, which are extrapolated from a Gaussian smearing of 0.2 eV. Each energy had a search for lower electronic states. rev-vdW-DF2's also tested for a magnet, and the other methods have spin only where it found one. In a bond or a structure the slab's atoms are marked (s) and the layer's (l), and z is from the slab's highest atom under the layer alone. Atoms count as bonded within 1.22 times the sum of their covalent radii plus 0.1 Å, and hollows of different stacking aren't told apart. Wavenumbers are with the slab held still, so by the reduced mass the stretch of a bond to one of its atoms is too low, by up to about half where that atom is much the lighter. The layer is held still too, so the stretch of a heavy atom's bond to one of its light atoms can be several times too low. The layer's copies are spectators, and whatever the equation names is added to them. Every structure has that same count, which stay whole on the slab but are arranged anew, and its energy is taken against the layer alone, as its own search arranged it, which needn't be the lowest way. What is added can squeeze the spectators into the rest of a small cell, which can cost more than on a wide face at this coverage. Only a metal atom that is added, bare or in a complex, may bond to spectators, and not if one of its ligands is their like. Any other bond to one counts as another species, and so as another step. Whether such a layer would form, or last at a process's temperature, isn't tested here. Each reactant and product is at its lowest found, in a cell of its own with the whole layer. But SiHCl3* was sought by landing the free molecule, so a lower form may lie behind a barrier. A path may pass through such a form, and the values still count from the given one.", "the_layer_alone_in_rev-vdW-DF2": {"copies_by_their_bonds": {"C to 1 Mo": 4}}, "search": "The learned potential PET-MAD began 36 scans and 80 guesses with the bonds half made, tried tops in 128 further arrangements of the spectators, and refined the lowest. DFT tried 2 of its lowest paths, and a lower one may exist. Moves between sites, of the spectators too, are taken to be faster than the step.", "known_errors": ["Against 15 barriers of small molecules on Ru, Rh, Ir and NiAl, derived from measurements (three are those of functionals that match molecular beams, one of them RPBE), the mean absolute error was 0.41 eV (46% of the mean size) in rev-vdW-DF2, 0.50 (55%) in r²SCAN+rVV10, 0.35 (39%) in optB88-vdW and 0.16 (18%) in RPBE. On average rev-vdW-DF2 put the 7 from the gas 0.56 eV (77%) too low, the 5 splittings on the surface 0.29 eV (31%) too low and the 3 recombinations 0.28 eV (22%) too high. In rev-vdW-DF2, 29 differences between them of over 0.2 eV (0.87 on average) were 58% off, and 86% had the right sign. So rev-vdW-DF2 missed our pass mark (0.2 eV and 25%, with differences under 50% off and 85% right in sign). RPBE met it. Trends between faces are barely tested. No measured case had a halogen, a precursor or a large ligand, or was on Mo or a silicide.", "That check is of clean faces. Among spectators only two values were checked, water's binding among O on Ru and CO's barrier to burning among O on Rh (with 0.44 of a layer, against the measured 0.5), and the mean absolute error was 0.18 eV (20% of the mean size) in rev-vdW-DF2, 0.33 (37%) in r²SCAN+rVV10, 0.18 (21%) in optB88-vdW and 0.27 (30%) in RPBE. These are too few for a pass.", "A lower arrangement may exist. A fragment that is no step's reactant has seldom had such a start.", "Of 161 random states and tops on covered faces, a search twice as long from another seed found one lower by over 0.1 eV for 29 (18%), by 1.12 eV at most, and only a higher one for 25. It found one for 1 of the 2 that had none.", "In 14 random cases with no spin in the narrower cells, VASP's r²SCAN+rVV10 gave the saddles' heights over their two ends within 0.008 eV of this program's on average (1.0% of their mean size), and 0.04 eV at worst."], "outcome": "The top is a saddle that was converged on DFT's forces, with a negative curvature along its mode. DFT relaxations from its two sides gave the structures before and after it. Those could stop at 0.05 eV/Å, so either may be a shelf and no true minimum. It's the highest point of a path of several stages, not all of which DFT followed. The reactants are still whole on both sides of this saddle, so it only changes how they're bound. A further search went on from there towards the products, and its top lies 0.37 eV lower in rev-vdW-DF2.", "top_above_the_reactants_eV": {"covered": {"rev-vdW-DF2": 0.1, "r²SCAN+rVV10": 0.12, "optB88-vdW": 0.12, "RPBE": 0.26, "range": "0.16 eV, 107% of their mean size (0.02 eV without RPBE)"}, "clean": {"rev-vdW-DF2": 0.01, "r²SCAN+rVV10": 0.0, "optB88-vdW": 0.02, "RPBE": 0.08}}, "top_above_the_free_molecule_eV": {"covered": {"rev-vdW-DF2": -0.46, "r²SCAN+rVV10": -0.47, "optB88-vdW": -0.53, "RPBE": 0.5, "range": "1.03 eV, 210% of their mean size (0.07 eV without RPBE)", "signs": "differ, but only by RPBE's"}, "clean": {"rev-vdW-DF2": -0.48, "r²SCAN+rVV10": -0.51, "optB88-vdW": -0.54, "RPBE": 0.29}}, "top_above_the_products_eV": {"covered": {"rev-vdW-DF2": 1.03, "r²SCAN+rVV10": 1.0, "optB88-vdW": 0.92, "RPBE": 0.96, "range": "0.11 eV, 11% of their mean size (0.11 eV without RPBE)"}, "clean": {"rev-vdW-DF2": 1.02, "r²SCAN+rVV10": 0.93, "optB88-vdW": 0.92, "RPBE": 0.84}}, "reaction_energy_eV": {"covered": {"rev-vdW-DF2": -0.93, "r²SCAN+rVV10": -0.88, "optB88-vdW": -0.8, "RPBE": -0.7, "range": "0.23 eV, 28% of their mean size (0.13 eV without RPBE)", "signs": "agree"}, "clean": {"rev-vdW-DF2": -1.01, "r²SCAN+rVV10": -0.93, "optB88-vdW": -0.89, "RPBE": -0.76}}, "rise_of_the_top_from_the_clean_face_eV": {"rev-vdW-DF2": 0.02, "r²SCAN+rVV10": 0.05, "optB88-vdW": 0.0, "RPBE": 0.21, "range": "0.21 eV, of values near zero (0.05 eV without RPBE)", "signs": "too near zero to tell"}, "rates": {"about": "By transition-state theory, at kT/h over the highest in free energy of the top and the two sides, with no tunnelling, diffusion or count of equivalent paths. Where two fragments meet, a constant is per site, and is to be multiplied by both coverages. The adsorbate's atoms vibrate harmonically on a rigid slab, with imaginary modes and those under 50 cm⁻¹ raised to that, which understates the entropy of what is loosely bound. They leave out the layer's own vibrations and the entropy of its arrangements.", "°C": [200, 300, 400], "forward": {"rev-vdW-DF2_zero_point_change_to_the_top_eV": 0.0, "rev-vdW-DF2_prefactor_over_the_top_at_300_°C_per_s": "9.9e+11", "log10_rate_constant_per_s": {"rev-vdW-DF2": [11.0, 11.2, 11.3], "r²SCAN+rVV10": [10.8, 11.0, 11.1], "optB88-vdW": [10.7, 11.0, 11.1], "RPBE": [9.3, 9.7, 10.1], "range": [1.7, 1.5, 1.2], "range_without_RPBE": [0.3, 0.2, 0.2]}}, "backward": {"rev-vdW-DF2_zero_point_change_to_the_top_eV": 0.01, "rev-vdW-DF2_prefactor_over_the_top_at_300_°C_per_s": "5.9e+12", "log10_rate_constant_per_s": {"rev-vdW-DF2": [1.7, 3.7, 5.0], "r²SCAN+rVV10": [2.1, 3.9, 5.3], "optB88-vdW": [2.8, 4.6, 5.8], "RPBE": [2.4, 4.2, 5.5], "range": [1.1, 0.9, 0.8], "range_without_RPBE": [1.1, 0.9, 0.8]}}, "from_the_gas": {"about": "Of an ideal gas that is trapped at every collision, and then either leaves or takes this step, on 15 sites a nm². It assumes a free way to where the path begins, which may be a ready hole in the layer, so the real chance may be orders of magnitude lower.", "collisions_per_site_and_s_at_10_Pa": [6900.0, 6300.0, 5800.0], "log10_chance_per_collision_if_the_way_in_is_free": {"rev-vdW-DF2": [-0.1, -0.4, -0.8], "r²SCAN+rVV10": [-0.1, -0.4, -0.7], "optB88-vdW": [0.0, -0.1, -0.4], "RPBE": [-9.8, -8.7, -7.9], "range": [9.8, 8.6, 7.5], "range_without_RPBE": [0.1, 0.3, 0.4]}}}, "in_rev-vdW-DF2": {"apart": {"SiHCl3*": "H to 1 Mo", "Cl*": "Cl to 1 Mo and 1 Si", "SiHCl2*": "Si to 2 Mo and 2 Si; H to 1 Mo"}, "along_the_path": {"before": {"eV_against_the_top_on_the_structures_mesh": -0.04, "parting_Cl1–Si2_Å": 2.04, "bonded": "H to 1 Mo"}, "top": {"eV_against_the_top_on_the_structures_mesh": 0.0, "parting_Cl1–Si2_Å": 2.05, "bonded": "Si to 1 Mo; H to 1 Mo"}, "after": {"eV_against_the_top_on_the_structures_mesh": -0.46, "parting_Cl1–Si2_Å": 2.33, "bonded": "Cl to 1 Si; Si to 1 Mo; H to 1 Mo"}}, "at_the_top": {"bonds_to_the_slab_Å": {"Si2–Mo(s)": [3.16], "H3–Mo(s)": [1.88]}, "own_bonds_Å": {"Cl1–Si2": 2.05, "Si2–H3": 1.55, "Si2–Cl4": 2.04, "Si2–Cl5": 2.04}, "bader_charge_e": -0.05, "bader_charges_e": {"Cl1": -0.73, "Si2": 2.73, "H3": -0.64, "Cl4": -0.71, "Cl5": -0.71}, "work_function_eV": {"the_layer_alone": 5.27, "with_it": 5.14}, "wavenumbers_cm-1": "73i 18 24 42 86 97 166 178 196 410 473 559 582 960 1894", "to_the_nearest_spectators_Å": ["Cl5–O(l) 3.42", "Cl5–O(l) 3.56", "Cl4–O(l) 3.91"], "structure_Å": "Cl1 0.00 0.00 2.75; Si2 -0.02 -2.04 2.65; H3 -0.22 -2.92 1.39; Cl4 -1.61 -2.73 3.73; Cl5 1.75 -2.71 3.41; Mo(s) -0.18 -2.60 -0.46; O(l) 0.54 -5.83 2.71; O(l) 3.89 -5.47 2.74; O(l) -4.06 0.15 2.75"}}, "notes": ["On the clean face, the reactants are still whole on both sides of the saddle, so it only changes how they're bound.", "In RPBE the reactant lies above the free molecule at this structure, so barriers and rates from that state mean little there."], "doubts": ["The barrier to getting through the layer from the gas has no estimate here, and may be what limits this step."], "run_times": ["a search for a fragment's layers with the learned potential PET-MAD (112 atoms): 2,717 s on 16 vCPUs (AMD EPYC).", "anneals by molecular dynamics, and relaxations with a learned potential, and not DFT (80 atoms): 145 s on one shared H100.", "relaxations with a learned potential, and not DFT (80 atoms): 2 s on one shared H100.", "rev-vdW-DF2 relaxation of a slab in our DFT code, 5 runs (80 atoms): 59 to 301 s each on 16 vCPUs (AMD EPYC, Intel Xeon).", "rev-vdW-DF2 single point on a slab in our DFT code, with a search for lower electronic states, 4 runs (80 to 85 atoms): 67 to 487 s each on 16 vCPUs (AMD EPYC, Intel Xeon).", "a search for a fragment's poses with the learned potential PET-MAD (77 atoms): 608 s on 16 vCPUs (AMD EPYC).", "a search for a step's saddles with the learned potential PET-MAD, 3 runs (77 to 85 atoms): 1,051 to 3,895 s each on 16 vCPUs (AMD EPYC, Intel Xeon).", "a search for a fragment's poses among spectators with the learned potential PET-MAD (85 atoms): 254 s on 16 vCPUs (AMD EPYC).", "rev-vdW-DF2 search for a saddle and its ends in our DFT code, with the learned potential PET-MAD choosing the steps, 2 runs (85 atoms): 1,040 to 1,631 s each on 16 vCPUs (AMD EPYC, Intel Xeon).", "r²SCAN+rVV10 single point on a slab in our DFT code, with a search for lower electronic states, 2 runs (80 to 85 atoms): 138 to 609 s each on 16 vCPUs (AMD EPYC, Intel Xeon).", "optB88-vdW single point on a slab in our DFT code, with a search for lower electronic states, 2 runs (80 to 85 atoms): 58 to 109 s each on 16 vCPUs (AMD EPYC, Intel Xeon).", "RPBE single point on a slab in our DFT code, with a search for lower electronic states, 2 runs (80 to 85 atoms): 58 to 67 s each on 16 vCPUs (Intel Xeon).", "rev-vdW-DF2 force constants of an adsorbate by finite differences in our DFT code (85 atoms): 1,222 s on 16 vCPUs (Intel Xeon)."]}